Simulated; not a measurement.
{"formula": "CaLa3Au2", "space_group": "Pmc2_1", "property": "Bader charges", "method": {"name": "r²SCAN, with Bader's analysis of the density", "program": "our DFT code", "known_error": "In our tests on over 100 crystals, our DFT code's and VASP's mean charges of an element differed by 0.01 e in the median, and by about 0.3 e at most, in perchlorates, where our DFT code's match a calculation with all the electrons."}, "notes": ["Sites are numbered by element in the order of the structure's list, and are given only where an element's atoms differ by 0.05 e or more.", "A Bader charge is not an oxidation state: in a salt it's usually smaller, and in an alloy it also counts how the atoms share the space.", "Our own script averages the atoms' charges, and gives any maximum of the density on a bond between two like atoms of a non-metal or metalloid to those atoms.", "Electrons between the atoms, as in an electride, count as an atom's unless the density has a maximum there.", "The values leave out spin–orbit coupling."], "values": {"mean_charges_e": {"Ca": 1.29, "La": 1.11, "Au": -2.31}, "charges_of_unlike_sites_e": {"La1": 1.13, "La2": 1.15, "La3": 1.05}, "mean_basin_volumes_Å3": {"Ca": 16.7, "La": 27.4, "Au": 41.5}}, "structure": {"cell": {"a": 5.152, "b": 9.356, "c": 7.543}, "sites": [["Ca", "2a", 0, 0.075, 0], ["La", "2a", 0, 0.3388, 0.3565], ["La", "2b", 0.5, 0.1656, 0.66], ["La", "2b", 0.5, 0.4145, 0.0126], ["Au", "2a", 0, 0.3422, 0.7626], ["Au", "2b", 0.5, 0.1508, 0.2571]], "relaxed_in": "r²SCAN", "starting_structure": "a calculated one from the Alexandria database"}, "ground_state": {"method": "r²SCAN", "program": "our DFT code", "energy_above_hull_meV_per_atom": 12, "magnetic_order": "none"}, "run_times": {"this_property": ["Our DFT code, r²SCAN single point with Bader charges (12 atoms, 240 k-points): 25 s on 16 vCPUs (AMD EPYC)."]}}